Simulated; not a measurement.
{"formula": "Cu2HgI4", "space_group": "P-42m", "property": "band gap under pressure", "method": {"name": "r²SCAN+rVV10, from cells of slightly less and more volume with the shape and atoms relaxed, at 0 K", "program": "dft", "known_error": "In our tests of r²SCAN on nine mostly stiff crystals without moments, the gap's dE/d ln V was on average 1.0 eV from the measured one and its dE/dP 7 meV per GPa, though a soft crystal's error per GPa can be many times that."}, "notes": ["The slopes leave out spin–orbit coupling, which can change them.", "The remaining notes are on the crystal's structure and ground state.", "r²SCAN binds monovalent Cu in halides too weakly against divalent Cu and the metal, by 0.3 to 0.5 eV for each Cu atom in our tests against measurement. So it makes the real CuCl, CuBr and CuI unstable, and halides with less Cu too stable.", "r²SCAN+rVV10 puts Cu's and Ag's filled d levels too high, so such a compound's gap is typically 1 to 2 eV too narrow, and can close.", "With spin–orbit coupling a gap in r²SCAN+rVV10 is usually too narrow, so it needn't be nearer the real one than the gap without."], "caution": "Some of these results are doubtful; see the notes after them.", "structure": {"cell": {"a": 6.037, "c": 6.227}, "sites": [["Cu", "2e", 0.5, 0, 0], ["Hg", "1b", 0.5, 0.5, 0.5], ["I", "4n", 0.2308, 0.2308, 0.2371]], "relaxed_in": "r²SCAN+rVV10", "starting_structure": "a calculated one from the Materials Project"}, "values": {"gap_slope_with_pressure_meV_per_GPa": 42.3, "gap_slope_with_log_volume_eV": -1.11, "least_direct_gap_slope_with_log_volume_eV": -0.69, "hydrostatic_bulk_modulus_GPa": 26.3}, "ground_state": {"method": "r²SCAN+rVV10", "program": "dft", "energy_above_hull_meV_per_atom": 10, "band_gap_eV": 0.59, "band_gap_with_spin_orbit_eV": 0.47, "magnetic_order": "none"}, "notes_on_the_results": {"notes": ["With 2% less and more volume (steps of 0.02 in ln V), and the shape and atoms relaxed, the pressure changes by +0.56 and −0.50 GPa, which is a bulk modulus of 26.3 GPa. Each 1% of volume changes a by 0.28% and c by 0.44%.", "The r²SCAN+rVV10 gap changes by +21 meV when squeezed and by −23 meV when stretched, so dE/d ln V is −1.11 eV and dE/dP is 42.3 meV per GPa.", "The least direct gap changes by +13 meV when squeezed and by −15 meV when stretched, so its dE/d ln V is −0.69 eV and its dE/dP is 26.3 meV per GPa.", "A slope of under 1 eV in the volume is within the method's error, so even its sign is unsure."]}, "run_times": {"this_property": ["r²SCAN+rVV10 relaxation in a fixed cell, 7 runs (7 atoms, 180 k-points): from 8 s (1 step) to 13 s (4 steps) on 16 vCPUs (AMD EPYC), summing to 71 s.", "r²SCAN+rVV10 single point with band energies, 3 runs (7 atoms, 5×5×5 k-mesh, bands at 52 k-points): 19 to 21 s each on 4 vCPUs (AMD EPYC), summing to 59 s.", "Together these used 23 vCPU-minutes."]}}